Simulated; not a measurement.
{"film": "Mo", "face": "Mo(111)", "precursor": "MoOCl4", "co_reactants": ["NH3"], "about": "A calculated cycle of thermal atomic layer deposition (ALD), in growth on one face of the film itself, so it says nothing of nucleation on another material. Its values are calculated, and use a measurement only where they say so. The precursor and the process may never have been tried, and volatility wasn't calculated. * marks an adsorbed species, (g) a gas and (s) a solid. Formulas show which atoms are joined, and no multiple bonds.", "caveat": "In rev-vdW-DF2's tests of this slab with Cl, CO and an adatom, a finer k-mesh than the energies' moved an energy of adsorption by up to 0.03 eV (1.5%), a wider cell (where the site was the same) by 0.010 eV (0.6%), and more held layers by 0.06 eV (3.7%), where the percentages are of those energies' mean size.", "series": ["Thermal ALD on Mo(111) with NH3, in which the metal's precursor changes", "Thermal ALD on Mo(111) from MoOCl4, in which the co-reactant changes", "Thermal ALD from MoOCl4 and NH3, in which the film or its face changes"], "conditions": "MoOCl4 at 10 Pa for 2 s, then NH3 at 100 Pa for 10 s, each followed by 5 s in vacuum.", "method": {"slab": "The slab was cut from the crystal at rev-vdW-DF2's lattice (a = 3.149 Å), and is 9.7 Å thick, with its lowest 50% of atoms held. In rev-vdW-DF2 its surface energy is 8% above that of the lowest face that was tried, (110).", "dft": "Plane-wave PAW DFT in our DFT code. Each adsorbed fragment and each step was calculated alone on a slab about 11 to 14 Å wide. Learned potentials proposed poses and paths, and rev-vdW-DF2 gave the structures and the adsorbates' harmonic vibrations. r²SCAN+rVV10, optB88-vdW and RPBE are single points on those. optB88-vdW is close kin to rev-vdW-DF2, so their agreement shows little. RPBE has no dispersion, and can leave a molecule unbound on those structures, which acts as a false barrier to its landing, so its kinetics means little for bulky precursors.", "network": "The steps were listed by rule: the loss of each ligand, the scissions of small fragments, chosen transfers of H and of ligands, and the ways to volatile products. A step outside that list may be faster. A metal complex or silane that any of our cycles doses is taken only in the pose in which it lands, even where a step makes it on the face. Some have a form that is lower by 0.2 to about 2 eV, so such a step can be far too slow.", "rates": "Harmonic transition-state theory, on the adsorbates' own modes less a saddle's lowest, with those under 50 cm⁻¹ raised to that, and ideal gases with their full entropy. There's no tunnelling, and equivalent paths count once. Diffusion and a molecule's landing in its adsorbed state are assumed to have no barrier. An atom joins or leaves a solid, with no barrier, as a bare adatom. On a flat face a lone one usually lies well above the solid, so the last ligand may leave more easily at a real step or island. A metal atom can also do so with one of the face's O, as at a kink, and in a further run with one halogen. Either can give etching, which may or may not be real. Where DFT's layers of a compound film's own elements, or of Al or Zn, gather into islands, atoms also pass straight between those and the solids, which can speed etching as well as growth, though a step's values are a lone adatom's. Other atoms first have to leave theirs.", "simulation": "Our own mean-field rate equations, with 15 sites a nm² and nothing fitted to measurements, ran from the clean face for up to 100 cycles. Residues can go on building up for thousands, so even a growth that isn't marked as still changing may later fall, or stop. By-products never return, one with a metal, Si or B but no C or H leaves no faster than its vapour pressure in that functional allows (where it isn't also a reactant, and the calculated solids and 100 Pa of O2 can make it up; RPBE's is often many powers of ten above the others', and can give false etching), and the face keeps its structure. In a cycle, residues stay on top and block the face, and a solid that their chemical potentials favour is only noted. The precursor was also run by itself, on the steps that all its cycles on this face share, and once more with its metal's carbides, nitrides, oxides and phosphides free to grow and one atomic layer of the film within reach. Any carbon of its own can also become graphite, with no barrier, in a third such run, and in no other. In those three its own O, and its N except on a nitride, are crowded as its other fragments are. No other solid has a surface of its own, so the model can miss the growth of an oxide that ends a real window. The cycles ended sooner only where they repeated exactly, or were very slow to integrate. Any others are marked as still changing if their deposit varied by over 5% plus 0.005 atoms a nm² in the last 30, unless they swing. A swing's mean can depend on the time steps. Bare foreign adatoms that are under 1e-20 a site name no solid, unless the face also holds islands of them, or bare carbon chains.", "crowding": "A fragment's binding weakens as in DFT's layers of it, or of one with the same two or more atoms other than H, and steeply beyond the densest, which a small cell can make too sharp for a large ligand. Any other, and NH3, is raised by the layer's spreading pressure times its van der Waals footprint, and if it's volatile by at most its binding. Any attraction in DFT's layers is left out, unless single atoms gather into islands. A gas with a calculated vapour pressure counts as volatile above 1e-4 Pa, a sharp switch that can itself start or stop the growth. Only this cycle's own layers lend their curves, so another cycle on this face may crowd the same fragment differently. A molecule that may lie on top of the layer takes almost no room, so one that evaporates slowly can pile up past a layer. A metal complex's saddle is raised as its reactants are, and any other by the mean of its two sides. There are no hydrogen bonds between unlike species, so NH3 and H2O are hindered too much. In 5678 of our rev-vdW-DF2 calculations of a fragment or a saddle in a layer of another, made after this rule was chosen, the mean rise was 0.52 eV, and 0.80 eV by this rule, whose mean error was 0.50 eV (77% of the rises' mean size). 40% of those layers were of O, CO, Cl or F, and 75% on pure metals. A full layer can jam, since a step's products need their whole size in it, which can give a false lack of growth. Growth can be very sensitive to those sizes: making one residue 7% smaller cut one cycle's a hundredfold, and giving fragments that differ only in H their own sizes, in place of one, moved some onsets by over 200 K, in several functionals alike. The model also assumes that H crowds only H, that bare metal atoms crowd only each other, that a co-reactant's own O, N, halogen, Si, B, Al or Zn species crowd only each other (but for O beside a halide or oxide precursor), and that all the rest crowd each other. In DFT's layers those groups do crowd each other. The assumption stands in for a real layer's defects and for reactions on top of it, so the groups' amounts can add up to more than a real face holds. One further run has a single group. MoO and MoOH take MoO2's curve, scaled by their footprints."}, "checks_against_measurements": ["This model missed our pass mark against published processes (70% of each outcome right, and temperatures within 50 K, better than guessing their median and 75% in order). So did an earlier version, whose cases guided its changes. It ran at its own doses, on flat faces, and is fitted to no case, but wasn't built blind to any. Growth counted, self-limited or not, at any temperature that the paper tried, unless one foreign solid stayed favoured. The figures are rev-vdW-DF2's. Its new cases are too few for a pass. Of 6 processes that grew the metal, it grew it in 3, but all of those are just old cases with one more dose. In 6 that grew an oxide or a nitride, it grew no metal, but nothing else either. For 7 precursors, its temperatures of decomposition were a mean 219 K from the published ones (42% of the absolute temperature; +162 K with its sign), or 120 K (23%; +40 K) if their carbon can become graphite, against 85 K for guessing their median. Many of the published ones are only upper bounds, and one is disputed. On the old cases, which are no test of the changes, it grew the metal in 19 of the 24 that did (RPBE in 4, and rev-vdW-DF2 in 2 if every adsorbate crowds every other), and wrongly in 3 of the 11 that didn't. It was off by 78 K (16%; +58 K) in 18 lowest reported temperatures of growth, against 47 K for guessing, and by 267 K (50%; +255 K) in 8 of decomposition, or 126 K (24%; +37 K) with graphite, against 86 K. Temperatures outside 50 to 650 °C count as those ends, and without graphite 9 of the 15 precursors didn't decompose below 650 °C. Most of the processes that grew the metal burn the ligands of Ru, Rh or Ir, and none confirms the model's growth from a chloride, or of a silicide or an aluminide.", "The model also missed our pass mark on published processes for Co, Cu, Ni, Pt, W and four nitrides, with no silicide or aluminide among them. They were listed beforehand, but the model was then changed after runs on closely related cycles, and a few weren't calculated. In rev-vdW-DF2 it grew the metal in 13 of 15 that did (7 if every adsorbate crowds every other, and 4 in RPBE), though two of those were only a Cu precursor's own decomposition. The count stayed at 13 until more of nitrogen's steps were added, which made it 14, but that came after these results had been seen, so the gain is no test. It grew the metal in just 2 of 12 more that had been set aside as poorer tests. It grew a conducting nitride in 2 of 10 that did, and only from 450 °C. Of 28 that gave an oxide, another nitride or nothing, it wrongly grew the conductor in 11 (4 with that crowding), and nothing in 14. With O₂ or O₃ as the only co-reactant, all 12 processes of Co, Cu, Ni and W really gave oxides, but it gave the metal in 7. It was off by a mean 122 K (23% of the absolute temperature; +89 K with its sign) in 11 lowest reported temperatures of growth, most of all on the nitrides, against 79 K for guessing their median. In 11 temperatures of decomposition, many only bounds and none on Cu or Ni, it was off by 264 K (51%; +264 K), or 135 K (26%; +84 K) with graphite, against 66 K. Those figures count as 650 °C the 2 that didn't grow below that, and the 7 that didn't decompose (1 with graphite).", "Against the tabulated enthalpies of 26 whole reactions of 12 precursors (halides, carbonyls and RuO₄), for each molecule of precursor, the mean absolute error was 1.57 eV (47% of the mean size) in rev-vdW-DF2, 1.59 (47%) in r²SCAN+rVV10, 1.94 (57%) in optB88-vdW and 1.76 (52%) in RPBE. Every one was too far uphill in every method, so the methods' spread doesn't show this error. VASP repeated three of them in all but RPBE, and was a further 0.05 to 0.36 eV uphill (2% to 13% of the error). In rev-vdW-DF2, 93 differences between them of over 0.3 eV (5.1 on average) were 15% off, and 95% had the right sign. So rev-vdW-DF2 missed our pass mark (0.5 eV and 15%). For 3 that burn two precursors' ligands, the mean absolute error was 5.53 eV (8.9% of the mean size) in rev-vdW-DF2, 4.46 (7.1%) in r²SCAN+rVV10, 5.67 (9.1%) in optB88-vdW and 4.88 (7.8%) in RPBE. So rev-vdW-DF2 missed our pass mark (the same).", "Against 15 barriers of small molecules on Ru, Rh, Ir and NiAl, derived from measurements (three are those of functionals that match molecular beams, one of them RPBE), the mean absolute error was 0.41 eV (46% of the mean size) in rev-vdW-DF2, 0.50 (55%) in r²SCAN+rVV10, 0.35 (39%) in optB88-vdW and 0.16 (18%) in RPBE. On average rev-vdW-DF2 put the 7 from the gas 0.56 eV (77%) too low, the 5 splittings on the surface 0.29 eV (31%) too low and the 3 recombinations 0.28 eV (22%) too high. In rev-vdW-DF2, 29 differences between them of over 0.2 eV (0.87 on average) were 58% off, and 86% had the right sign. So rev-vdW-DF2 missed our pass mark (0.2 eV and 25%, with differences under 50% off and 85% right in sign). RPBE met it. Trends between faces are barely tested. No measured case had a halogen, a precursor or a large ligand, or was on Mo or a silicide.", "Against 9 binding energies of H, O and small molecules on Ru, Rh and Ir, derived from measurements, the mean absolute error was 0.33 eV (29% of the mean size) in rev-vdW-DF2, 0.49 (43%) in r²SCAN+rVV10, 0.33 (29%) in optB88-vdW and 0.29 (25%) in RPBE. In rev-vdW-DF2, all of them were too strong. RPBE's error is mostly that of NH₃ and two alkanes, which it binds too weakly or not at all. In rev-vdW-DF2, 7 differences between them of over 0.2 eV (0.61 on average) were 25% off, and 100% had the right sign. So rev-vdW-DF2 missed our pass mark (0.2 eV and 25%, with differences under 50% off and 85% right in sign). Trends between faces are barely tested. No measured case had a halogen, a precursor or a large ligand, or was on Mo or a compound."], "this_network": {"fragments": 36, "steps": {"with a saddle": 46, "with no saddle on their lowest proposed path": 2, "with an estimated top": 5, "dropped, since a fragment of theirs falls apart by itself": 6, "left out for want of a value": 1}, "layers": 11, "left_out": ["Mo(OH)Cl4* + H* → MoCl4* + H2O*"]}, "how_steps_are_given": "Each functional's list is the reaction energy and the barrier (electronic, in eV), and log10 of the rate constant per second at 200, 300 and 400 °C. All are for the bare face, and count from reactants that lie apart, so crowding changes them. A rate is the constant times each reactant's coverage, and a landing's is for one site at its dose's pressure. The bonds and the prefactor are rev-vdW-DF2's, and the prefactor goes with the electronic barrier at 300 °C. The lists of fastest steps rank only scissions, chosen transfers and desorption, and not additions or most other reverse steps, which may be faster.", "cycle": {"simulation": "rev-vdW-DF2's at 400 °C", "outcome": "etching", "route": "A closed route for one unit of film, which doesn't run at any useful rate. It's pieced together from the commonest steps in any of that simulation's cycles, with a preference for taking up a co-reactant and for ordinary by-products.", "net": {"reaction": "MoOCl4(g) + 2 NH3(g) → Mo(s) + N2(g) + 4 HCl(g) + H2O(g)", "electronic energy, and free energy at 200, 300 and 400 °C with each gas at 1 bar, in eV": {"rev-vdW-DF2": [2.48, 0.13, -0.27, -0.67], "r²SCAN+rVV10": [2.68, 0.33, -0.07, -0.47], "optB88-vdW": [2.7, 0.35, -0.05, -0.45], "RPBE": [2.29, -0.06, -0.46, -0.86]}, "agreement": "The functionals agree on the sign at 300 °C, where they differ by up to 0.41 eV, or 193% of its mean size.", "by_other_methods": {"about": "Enthalpy at 298 K, partly from measurement. The gases and the solid's free atoms are in each method, in Gaussians, with rev-vdW-DF2's vibrations. The atoms condense by their elements' measured enthalpies of sublimation (CRC Handbook, 2000), and a compound forms from its elements in rev-vdW-DF2. It has no spin–orbit coupling, whose lowering of a heavy atom would put deposition further downhill. No rate or simulation uses it. Against the tabulated enthalpies of 12 reductions of gaseous halides and oxides by H₂, the mean absolute error was 0.46 eV (20% of the mean size) in ωB97M-V, 0.55 (23%) in ωB97M(2) and 0.35 (15%) in CCSD(T). So ωB97M-V missed our pass mark (0.5 eV and 15%). On the 26 reactions by which the slabs' methods were checked, the mean absolute error was 0.72 eV (21% of the mean size) in ωB97M-V, 0.85 (25%) in ωB97M(2) and 0.32 (9.4%) in CCSD(T). On the 3 that burn ligands, the mean absolute error was 1.68 eV (2.7% of the mean size) in ωB97M-V, 1.68 (2.7%) in ωB97M(2) and 0.32 (2.1%) in CCSD(T) (on the 1 that gave a value). No scored case had Rh or Ir.", "enthalpy_at_25_°C_eV": {"CCSD(T)": 0.08, "ωB97M-V": -0.1, "ωB97M(2)": 0.61}}}, "doses": [{"dose": "MoOCl4", "sum": "1/3 Mo(s) + MoOCl4(g) + 2 H* → 4/3 MoCl3* + H2O(g)", "steps": [{"step": "MoOCl4(g) → MoOCl* + 3 Cl*", "note": "No minimum was found for MoOCl4*, whose pieces stand for it.", "rev-vdW-DF2": [-9.1, 0.0, 3.7, 3.7, 3.6], "r²SCAN+rVV10": [-10.07, 0.0, 3.7, 3.7, 3.6], "optB88-vdW": [-9.05, 0.0, 3.7, 3.7, 3.6], "RPBE": [-7.23, 0.0, 3.7, 3.7, 3.6]}, {"step": "MoOCl* + Cl* → MoOCl2*", "rev-vdW-DF2": [0.14, 0.41, 7.7, 8.5, 9.0], "r²SCAN+rVV10": [0.17, 0.49, 6.9, 7.8, 8.5], "optB88-vdW": [0.15, 0.43, 7.5, 8.3, 8.9], "RPBE": [0.1, 0.35, 8.4, 9.0, 9.5], "bonds_at_the_saddle": "Mo–Cl 2.92 Å", "log10_prefactor": 12.1}, {"step": "MoOCl2* → MoCl2* + O*", "rev-vdW-DF2": [0.01, 0.66, 6.3, 7.6, 8.4], "r²SCAN+rVV10": [0.04, 0.78, 5.0, 6.5, 7.5], "optB88-vdW": [0.02, 0.62, 6.8, 8.0, 8.8], "RPBE": [0.08, 0.35, 9.6, 10.3, 10.7], "bonds_at_the_saddle": "Mo–O 3.52 Å", "log10_prefactor": 13.4}, {"step": "H* + O* → OH*", "rev-vdW-DF2": [0.62, 1.49, -1.9, 0.8, 2.7], "r²SCAN+rVV10": [0.64, 1.62, -3.3, -0.3, 1.7], "optB88-vdW": [0.6, 1.54, -2.4, 0.4, 2.3], "RPBE": [0.4, 1.41, -1.1, 1.5, 3.3], "bonds_at_the_saddle": "O–H 1.35 Å", "log10_prefactor": 13.9}, {"step": "OH* + H* → H2O*", "rev-vdW-DF2": [1.06, 1.53, -2.5, 0.3, 2.2], "r²SCAN+rVV10": [1.2, 1.74, -4.7, -1.5, 0.7], "optB88-vdW": [1.12, 1.59, -3.1, -0.2, 1.8], "RPBE": [0.94, 1.5, -2.2, 0.5, 2.5], "bonds_at_the_saddle": "O–H 1.32 Å", "log10_prefactor": 13.7}, {"step": "H2O* → H2O(g)", "rev-vdW-DF2": [0.77, 0.77, 7.4, 8.6, 9.5], "r²SCAN+rVV10": [0.89, 0.89, 6.1, 7.6, 8.6], "optB88-vdW": [0.77, 0.77, 7.4, 8.7, 9.5], "RPBE": [0.41, 0.41, 11.2, 11.8, 12.2], "log10_prefactor": 15.4}, {"step": "MoCl2* + Cl* → MoCl3*", "times": "4/3", "rev-vdW-DF2": [0.18, 0.43, 7.7, 8.5, 9.1], "r²SCAN+rVV10": [0.24, 0.51, 6.8, 7.8, 8.4], "optB88-vdW": [0.18, 0.4, 8.1, 8.8, 9.3], "RPBE": [0.14, 0.32, 8.9, 9.5, 9.9], "bonds_at_the_saddle": "Mo–Cl 3.53 Å", "log10_prefactor": 12.3}, {"step": "Mo(s) → Mo*", "times": "1/3", "reaction_energy_eV": {"rev-vdW-DF2": 0.21, "r²SCAN+rVV10": 0.24, "optB88-vdW": 0.19, "RPBE": 0.17}}, {"step": "Mo* + Cl* → MoCl*", "times": "1/3", "rev-vdW-DF2": [-0.15, 0.24, 9.7, 10.1, 10.4], "r²SCAN+rVV10": [-0.15, 0.26, 9.4, 9.9, 10.3], "optB88-vdW": [-0.14, 0.25, 9.5, 10.0, 10.3], "RPBE": [-0.24, 0.27, 9.3, 9.8, 10.2], "bonds_at_the_saddle": "Mo–Cl 3.20 Å", "log10_prefactor": 12.2}, {"step": "MoCl* + Cl* → MoCl2*", "times": "1/3", "rev-vdW-DF2": [0.03, 0.26, 9.4, 9.9, 10.3], "r²SCAN+rVV10": [0.07, 0.3, 9.0, 9.5, 9.9], "optB88-vdW": [0.03, 0.27, 9.3, 9.8, 10.2], "RPBE": [-0.03, 0.3, 9.0, 9.5, 9.9], "bonds_at_the_saddle": "Mo–Cl 3.09 Å", "log10_prefactor": 12.2}]}, {"dose": "NH3", "sum": "4/3 MoCl3* + 2 NH3(g) → 4/3 Mo(s) + N2(g) + 4 HCl(g) + 2 H*", "steps": [{"step": "MoCl3* → MoCl2* + Cl*", "times": "4/3", "rev-vdW-DF2": [-0.18, 0.25, 10.2, 10.7, 11.0], "r²SCAN+rVV10": [-0.24, 0.28, 9.9, 10.4, 10.7], "optB88-vdW": [-0.18, 0.21, 10.5, 10.9, 11.2], "RPBE": [-0.14, 0.18, 10.9, 11.3, 11.5], "bonds_at_the_saddle": "Mo–Cl 3.53 Å", "log10_prefactor": 12.8}, {"step": "MoCl2* → MoCl* + Cl*", "times": "4/3", "rev-vdW-DF2": [-0.03, 0.23, 10.2, 10.7, 11.0], "r²SCAN+rVV10": [-0.07, 0.24, 10.1, 10.6, 10.9], "optB88-vdW": [-0.03, 0.24, 10.2, 10.6, 10.9], "RPBE": [0.03, 0.34, 9.1, 9.7, 10.2], "bonds_at_the_saddle": "Mo–Cl 3.09 Å", "log10_prefactor": 12.7}, {"step": "NH3(g) → NH3*", "times": "2", "rev-vdW-DF2": [-1.09, 0.0, 5.3, 5.2, 5.2], "r²SCAN+rVV10": [-1.2, 0.0, 5.3, 5.2, 5.2], "optB88-vdW": [-1.09, 0.0, 5.3, 5.2, 5.2], "RPBE": [-0.68, 0.0, 5.3, 5.2, 5.2]}, {"step": "MoCl* → Mo* + Cl*", "times": "4/3", "rev-vdW-DF2": [0.15, 0.39, 8.5, 9.2, 9.7], "r²SCAN+rVV10": [0.15, 0.41, 8.2, 9.0, 9.5], "optB88-vdW": [0.14, 0.39, 8.5, 9.2, 9.7], "RPBE": [0.24, 0.52, 7.1, 8.1, 8.7], "bonds_at_the_saddle": "Mo–Cl 3.20 Å", "log10_prefactor": 12.6}, {"step": "NH3* → NH2* + H*", "times": "2", "rev-vdW-DF2": [-0.69, 0.8, 5.3, 6.5, 7.3], "r²SCAN+rVV10": [-0.8, 0.83, 4.9, 6.2, 7.1], "optB88-vdW": [-0.7, 0.84, 4.9, 6.2, 7.0], "RPBE": [-0.55, 0.96, 3.6, 5.0, 6.1], "bonds_at_the_saddle": "N–H 1.39 Å", "log10_prefactor": 13.5}, {"step": "NH2* → NH* + H*", "times": "2", "rev-vdW-DF2": [-0.28, 1.0, 4.3, 5.8, 6.8], "r²SCAN+rVV10": [-0.28, 1.1, 3.2, 4.9, 6.1], "optB88-vdW": [-0.22, 1.07, 3.4, 5.1, 6.3], "RPBE": [-0.03, 1.14, 2.8, 4.5, 5.8], "bonds_at_the_saddle": "N–H 1.50 Å", "log10_prefactor": 14.5}, {"step": "NH* → H* + N*", "times": "2", "rev-vdW-DF2": [-0.36, 0.77, 6.6, 7.8, 8.6], "r²SCAN+rVV10": [-0.41, 0.8, 6.4, 7.6, 8.5], "optB88-vdW": [-0.37, 0.84, 6.0, 7.3, 8.2], "RPBE": [-0.4, 0.75, 6.9, 8.0, 8.8], "bonds_at_the_saddle": "N–H 1.36 Å", "log10_prefactor": 14.6}, {"step": "Cl* + H* → HCl(g)", "times": "4", "note": "No minimum was found for HCl*, whose pieces stand for it.", "rev-vdW-DF2": [2.69, 2.69, -13.6, -8.6, -5.2], "r²SCAN+rVV10": [3.01, 3.01, -17.0, -11.4, -7.6], "optB88-vdW": [2.73, 2.73, -14.0, -9.0, -5.5], "RPBE": [2.17, 2.17, -8.0, -4.0, -1.3], "log10_prefactor": 15.0}, {"step": "2 N* → N2*", "rev-vdW-DF2": [1.75, 1.91, -6.9, -3.4, -0.9], "r²SCAN+rVV10": [1.78, 1.98, -7.8, -4.1, -1.5], "optB88-vdW": [1.78, 1.94, -7.2, -3.7, -1.1], "RPBE": [1.71, 1.89, -6.8, -3.3, -0.8], "bonds_at_the_saddle": "N–N 1.68 Å", "log10_prefactor": 13.3}, {"step": "N2* → N2(g)", "rev-vdW-DF2": [1.41, 1.41, 1.6, 4.1, 5.9], "r²SCAN+rVV10": [1.54, 1.54, 0.1, 2.9, 4.9], "optB88-vdW": [1.26, 1.26, 3.2, 5.4, 7.0], "RPBE": [0.43, 0.43, 12.0, 12.7, 13.1], "log10_prefactor": 16.5}, {"step": "Mo* → Mo(s)", "times": "4/3", "reaction_energy_eV": {"rev-vdW-DF2": -0.21, "r²SCAN+rVV10": -0.24, "optB88-vdW": -0.19, "RPBE": -0.17}}]}]}, "competing_reactions": {"fastest_steps_of_each_reactant_and_ligand": {"NH3*": [{"step": "NH3* + O* → NH2* + OH*", "rev-vdW-DF2": [-0.07, 0.3, 10.2, 10.5, 10.7], "r²SCAN+rVV10": [-0.16, 0.3, 10.2, 10.5, 10.7], "optB88-vdW": [-0.1, 0.27, 10.5, 10.8, 10.9], "RPBE": [-0.15, 0.17, 11.6, 11.6, 11.7], "bonds_at_the_saddle": "N–H 1.42 Å, H–O 1.13 Å", "log10_prefactor": 13.1}, {"step": "NH3* + N* → NH2* + NH*", "rev-vdW-DF2": [-0.32, 0.49, 8.3, 8.9, 9.4], "r²SCAN+rVV10": [-0.39, 0.53, 7.9, 8.6, 9.1], "optB88-vdW": [-0.33, 0.5, 8.2, 8.8, 9.3], "RPBE": [-0.14, 0.64, 6.7, 7.6, 8.2], "bonds_at_the_saddle": "N–H 1.21 Å, N–H 1.47 Å", "log10_prefactor": 13.2}, {"step": "NH3* + NH* → 2 NH2*", "rev-vdW-DF2": [-0.41, 0.51, 8.0, 8.7, 9.2], "r²SCAN+rVV10": [-0.53, 0.51, 8.0, 8.7, 9.2], "optB88-vdW": [-0.48, 0.45, 8.6, 9.2, 9.6], "RPBE": [-0.51, 0.36, 9.6, 10.0, 10.3], "bonds_at_the_saddle": "N–H 1.33 Å, N–H 1.28 Å", "log10_prefactor": 13.2}, {"step": "NH3* → NH2* + H*", "values": "as above"}, {"step": "NH3* → NH3(g)", "rev-vdW-DF2": [1.09, 1.09, 4.3, 6.1, 7.3], "r²SCAN+rVV10": [1.2, 1.2, 3.1, 5.1, 6.5], "optB88-vdW": [1.09, 1.09, 4.3, 6.1, 7.3], "RPBE": [0.68, 0.68, 8.6, 9.7, 10.4], "log10_prefactor": 15.7}]}, "the_precursor_alone": {"about": "One dose and purge of the precursor on the clean face at 400 °C, in rev-vdW-DF2's simulation.", "gases_given_off_less_taken_up_per_nm2": {"MoOCl4(g)": -40, "MoCl4(g)": 26, "MoO2Cl2(g)": 18, "MoOCl3(g)": 3.3, "Cl2(g)": 0.011}, "left_on_each_nm2": {"Cl*": 2.2, "MoCl3*": 2.2, "Mo*": 0.97}, "doubt": "For its gases to leave at 400 °C, the model's crowding has to weaken their binding: MoCl4's by at least 3.0 eV, MoO2Cl2's by at least 3.5 eV and MoOCl3's by at least 4.7 eV. On a real face they may stay, or react in another way.", "one_of_its_routes": "1/4 Mo(s) + MoOCl4(g) → 3/4 MoCl4(g) + 1/2 MoO2Cl2(g)", "steps": [{"step": "MoOCl4(g) → MoOCl* + 3 Cl*", "values": "as above"}, {"step": "MoOCl* + Cl* → MoOCl2*", "values": "as above"}, {"step": "MoOCl2* → MoCl2* + O*", "times": "1/2", "values": "as above"}, {"step": "MoOCl2* + O* → MoO2Cl2*", "times": "1/2", "rev-vdW-DF2": [0.16, 0.72, 5.1, 6.4, 7.3], "r²SCAN+rVV10": [0.16, 0.8, 4.3, 5.7, 6.8], "optB88-vdW": [0.18, 0.69, 5.4, 6.7, 7.6], "RPBE": [0.22, 0.6, 6.4, 7.5, 8.3], "bonds_at_the_saddle": "Mo–O 2.74 Å", "log10_prefactor": 12.8}, {"step": "MoO2Cl2* → MoO2Cl2(g)", "times": "1/2", "rev-vdW-DF2": [6.17, 6.17, -46.4, -35.1, -27.2], "r²SCAN+rVV10": [6.83, 6.83, -53.4, -40.9, -32.1], "optB88-vdW": [6.05, 6.05, -45.2, -34.1, -26.3], "RPBE": [4.25, 4.25, -26.0, -18.3, -12.8], "log10_prefactor": 19.1}, {"step": "MoCl2* + 2 Cl* → MoCl4*, with no saddle by assumption", "times": "3/4", "note": "Many starts of MoCl4* fell apart as they relaxed on the learned potential PET-MAD, so the simulation lets it split and rejoin with no saddle, beside any path that has one. DFT didn't test that.", "reaction_energy_eV": {"rev-vdW-DF2": 2.3, "r²SCAN+rVV10": 2.51, "optB88-vdW": 2.18, "RPBE": 2.43}}, {"step": "MoCl4* → MoCl4(g)", "times": "3/4", "rev-vdW-DF2": [5.66, 5.66, -41.3, -31.0, -23.8], "r²SCAN+rVV10": [5.83, 5.83, -43.1, -32.5, -25.1], "optB88-vdW": [5.66, 5.66, -41.3, -31.0, -23.8], "RPBE": [3.8, 3.8, -21.5, -14.7, -9.9], "log10_prefactor": 18.7}, {"step": "Mo(s) → Mo*", "times": "1/4", "values": "as above"}, {"step": "Mo* + Cl* → MoCl*", "times": "1/4", "values": "as above"}, {"step": "MoCl* + Cl* → MoCl2*", "times": "1/4", "values": "as above"}]}, "by_thermodynamics": {"about": "Each reactant's most favourable overall reaction by itself or with the film, whatever its rate, among the calculated solids and this network's gases, by rev-vdW-DF2's free energy at 300 °C.", "MoOCl4": {"reaction": "3/2 Mo(s) + MoOCl4(g) → 2 MoCl2(s) + 1/2 MoO2(s)", "electronic energy, and free energy at 200, 300 and 400 °C with each gas at 1 bar, in eV": {"rev-vdW-DF2": [-2.94, -1.76, -1.53, -1.3], "r²SCAN+rVV10": [-3.42, -2.24, -2.01, -1.78], "optB88-vdW": [-3.24, -2.06, -1.83, -1.6], "RPBE": [-1.34, -0.16, 0.08, 0.31]}, "agreement": "The functionals disagree on the sign at 300 °C, where they differ by up to 2.09 eV, or 153% of its mean size."}, "NH3": {"reaction": "2 Mo(s) + NH3(g) → Mo2N(s) + 3/2 H2(g)", "electronic energy, and free energy at 200, 300 and 400 °C with each gas at 1 bar, in eV": {"rev-vdW-DF2": [-0.29, -0.78, -0.82, -0.86], "r²SCAN+rVV10": [-0.12, -0.61, -0.64, -0.69], "optB88-vdW": [-0.35, -0.84, -0.88, -0.92], "RPBE": [0.37, -0.12, -0.16, -0.2]}, "agreement": "The functionals agree on the sign at 300 °C, where they differ by up to 0.72 eV, or 115% of its mean size."}}, "decomposition_in_the_gas": {"method": "Single points in Gaussian bases in our DFT code, on PBE0-D3(BJ) structures, for the single steps that a search with the learned potential OrbMol-v2 found likeliest. Saddles have transition-state theory's rates, and bonds that break without one a ceiling, from rejoining at every collision. The rates are for 10 Pa of the vapour in 100 Pa of N2, and are forward ones alone, so less is lost where the products rejoin. Surfaces, chains and routes of several steps aren't counted, and can be far faster. Against 5 measured rates of silanes' and aluminium alkyls' eliminations at high pressure, the rates were off by a mean factor of 18.1 in ωB97M-V, 19.8 in PBE0-D3(BJ) and 86.0 in r²SCAN-D4. As free-energy barriers, in ωB97M-V, 8 differences between them of over 0.2 eV (0.68 on average) were 29% off, and 100% had the right sign. So ωB97M-V missed our pass mark (tenfold, with differences under 50% off and 85% right in sign). No transition metal's rate was checked, nor the slowing at low pressure. These rates aren't in the simulation.", "MoOCl4": {"fastest_at_400_°C": "MoOCl4 → MoOCl3 + Cl", "log10 of a ceiling on the calculated channels' forward rate per second at 200, 300 and 400 °C": {"ωB97M-V": [-3.8, -0.9, 1.0], "PBE0-D3(BJ)": [-5.6, -2.3, -0.1], "r²SCAN-D4": [-8.2, -4.3, -1.8], "ωB97M(2)": [-5.7, -2.4, -0.2], "CCSD(T)": [-4.7, -1.6, 0.4]}}, "NH3": {"fastest_at_400_°C": "NH3 → NH2 + H", "log10 of a ceiling on the calculated channels' forward rate per second at 200, 300 and 400 °C": {"ωB97M-V": [-38.2, -29.6, -23.6], "PBE0-D3(BJ)": [-36.8, -28.6, -22.7], "r²SCAN-D4": [-36.3, -28.1, -22.3], "ωB97M(2)": [-38.4, -29.8, -23.8], "CCSD(T)": [-37.9, -29.4, -23.5]}}}}, "simulated_growth": {"about": "Simulated every 25 °C. Growth is the metal's atoms a nm² in the last cycle, and counts from 0.15. It's unlimited, as in chemical vapour deposition, if it's over 30 or if a dose of the precursor by itself still deposits over a quarter as much after 200 to 1,900 s of it, on the shared steps, which lack any traps or routes that this cycle's add. That deposit may then still be changing, by tenfold or more. What one reactant deposits otherwise is named at about that share, and etching is a net loss of the metal. Such rates assume an endless supply of gas. Self-limited growth needn't be saturated, since the cycle may clear the residues that stop a reactant by itself. A window is where growth is self-limited, the metal's share of the deposit is within 9 at.% of the film's, the precursor doesn't go on depositing with its residues, and no foreign solid is named. One is named only if it's favoured at the end of every dose (in unlimited growth, of the precursor's), among the elements and the incomplete set of compounds, nearly all binary, that were calculated. The face also has to hold over one atom a nm² of each of its foreign elements, even if only in whole ligands, so a solid may be favoured within a window too. Of several, the one that gains most for each of its atoms is named, though another may be more stable. All four functionals put every checked deposition from a halide, a carbonyl or RuO4 too far uphill, by about half of its enthalpy's mean size, so a lack of growth, or etching, may be false even where they agree.", "doubt": "Near or below the simulated amounts of N*, DFT's layers rebuild the face or react, so their saturation is unsure, and a real face may go on reacting.", "rev-vdW-DF2": {"outcomes": {"50 to 150 °C": "no growth of Mo, with solid MoN favoured", "175 to 225 °C": "etching, with solid MoN favoured", "250 to 275 °C": "etching, with solid Mo2N favoured", "300 to 650 °C": "etching"}, "°C": [100, 150, 200, 250, 300, 350, 400], "Mo in a cycle": [0, -0.0071, -1.1, -1.0, -1.0, -1.6, -8.6], "Mo from the precursor alone": [0, 0, 0, 0, -0.023, -2.9, -9.8], "at_150_°C_where_the_cycles_give_no_growth": {"left_on_each_nm2": {"N*": 14, "Cl*": 7.3, "MoO2Cl2*": 0.55, "O*": 0.12}}}, "r²SCAN+rVV10": {"outcomes": {"50 to 200 °C": "no growth of Mo, with solid MoN favoured", "225 to 275 °C": "etching, with solid MoN favoured", "300 to 650 °C": "etching"}, "°C": [100, 150, 200, 250, 300, 350, 400], "Mo in a cycle": [0, 0, 0, -1.0, -1.0, -1.0, -1.8], "Mo from the precursor alone": [0, 0, 0, 0, 0, -0.024, -3.1], "at_200_°C_where_the_cycles_give_no_growth": {"left_on_each_nm2": {"N*": 14, "MoO2Cl2*": 2.2, "MoO2Cl*": 1.5, "H*": 0.36}, "most_limiting_step": "2 N* → N2*, in the dose and purge of NH3. Its barrier on the bare face is 1.98 eV. Made ten times faster both ways, it raises the growth a few cycles later from 3.5e-05 to 0.0054, the most of 21 tried that pile up no residue. Over the last 20 of 200 more cycles the mean growth is 0.0054 with that haste, and 3.5e-05 without."}}, "optB88-vdW": {"outcomes": {"50 to 150 °C": "no growth of Mo, with solid MoN favoured", "175 to 275 °C": "etching, with solid MoN favoured", "300 to 650 °C": "etching"}, "°C": [100, 150, 200, 250, 300, 350, 400], "Mo in a cycle": [0, 0, -1.0, -1.0, -1.0, -2.4, -28], "Mo from the precursor alone": [0, 0, 0, 0, -0.074, -2.9, -28], "at_150_°C_where_the_cycles_give_no_growth": {"left_on_each_nm2": {"N*": 14, "Cl*": 9.3, "Mo*": 0.17}}}, "RPBE": {"outcomes": {"50 °C": "no growth of Mo", "75 °C": "no growth of Mo, with solid MoCl2 favoured", "100 to 125 °C": "no growth of Mo", "150 to 650 °C": "etching"}, "°C": [100, 150, 200, 250, 300, 350, 400], "Mo in a cycle": [0, -2.0, -2.3, -7.5, -95, -990, -5100], "Mo from the precursor alone": [0, -0.11, -2.3, -7.5, -95, -990, -5100], "at_125_°C_where_the_cycles_give_no_growth": {"left_on_each_nm2": {"N*": 9.2, "Cl*": 7.2, "Mo*": 0.25, "MoCl3*": 0.13}}}, "rev-vdW-DF2, if every adsorbate crowds every other": {"50 to 300 °C": "no growth of Mo, with solid MoCl2 favoured", "325 to 650 °C": "etching"}, "rev-vdW-DF2, if a metal atom can join or leave the film with one halogen, as at a kink": {"50 to 150 °C": "no growth of Mo, with solid MoN favoured", "175 to 225 °C": "etching, with solid MoN favoured", "250 to 275 °C": "etching, with solid Mo2N favoured", "300 to 650 °C": "etching"}}, "one_simulated_cycle": {"about": "Cycle 3 of rev-vdW-DF2's simulation at 400 °C, on each nm². Only the largest amounts are given.", "doses": [{"dose": "MoOCl4", "gases_given_off_less_taken_up": {"MoOCl4(g)": -36, "MoCl4(g)": 25, "MoO2Cl2(g)": 17, "MoOCl3(g)": 3.2, "N2(g)": 0.13, "Cl2(g)": 0.011}, "left_after_its_purge": {"N*": 6.7, "Cl*": 2.2, "MoCl3*": 2.2, "Mo*": 0.97}}, {"dose": "NH3", "gases_given_off_less_taken_up": {"H2(g)": 13000, "NH3(g)": -8600, "N2(g)": 4300, "HCl(g)": 2.1}, "left_after_its_purge": {"N*": 6.9, "Cl*": 6.5, "Mo*": 0.97, "MoCl3*": 0.051}}]}, "simulated_window_up_to_400_°C": {"rev-vdW-DF2": "none", "r²SCAN+rVV10": "none", "optB88-vdW": "none", "RPBE": "none", "agreement": "No functional has one.", "rev-vdW-DF2, if every adsorbate crowds every other": "none", "rev-vdW-DF2, if the steps whose tops weren't found have no barrier": "none", "rev-vdW-DF2, if a metal atom can join or leave the film with one halogen, as at a kink": "none"}}